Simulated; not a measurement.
{"formula": "MnRhS4", "space_group": "P2_1/c", "property": "band gap", "method": {"name": "HSE06, without phonons or spin–orbit coupling, but for the values that name the coupling", "program": "dft", "known_error": "In our tests on eight compounds of Cr, Fe, Co or Ni without moments, HSE06's gap was always wider than the measured one, by 0.5 to 2.3 eV, about as much as it lay above plain r²SCAN's."}, "notes": ["In our tests on eight semiconductors of Ru or Ir, HSE06's gaps were 0.3 eV wider than measured on average, and r²SCAN's were the nearer in six.", "The change that spin–orbit coupling makes to the gap is from HSE06 made self-consistent with it.", "Coordinates of k are in the reciprocal axes of the conventional cell."], "caution": "The crystal's structure or ground state is in some doubt; see the notes after the results.", "values": {"band_gap_eV": 0.71, "gap_type": "indirect", "valence_top_at": "zone-boundary point k = (0.5, 0, 0)", "conduction_bottom_at": "Γ", "least_direct_gap_eV": 0.91, "least_direct_gap_at": "Γ", "band_gap_with_spin_orbit_eV": 0.7, "least_direct_gap_with_spin_orbit_eV": 0.9}, "structure": {"cell": {"a": 5.543, "b": 5.543, "c": 5.549, "beta": 90.56}, "sites": [["Mn", "2a", 0, 0, 0], ["Rh", "2d", 0.5, 0, 0.5], ["S", "4e", 0.102, 0.1214, 0.6233], ["S", "4e", 0.3728, 0.6073, 0.6057]], "relaxed_in": "r²SCAN", "starting_structure": "a calculated one from the Alexandria database"}, "ground_state": {"method": "r²SCAN", "program": "dft", "energy_above_hull_meV_per_atom": 102, "band_gap_eV": 0.0, "magnetic_order": "none"}, "notes_on_the_results": {"notes": ["The structure was relaxed as a metal's, since r²SCAN leaves it no gap.", "The remaining notes are on the crystal's structure and ground state.", "The ground state's bands, in r²SCAN, touch or overlap only slightly, and that functional can close a real gap."]}, "run_times": {"this_property": ["HSE06 single point with band energies, 4 runs (12 atoms): from 18 s (54 k-points, bands at 8 k-points) to 24 s (90 k-points, bands at 7 k-points) on 16 vCPUs (AMD EPYC), summing to 81 s.", "HSE06 single point, 2 runs (12 atoms): 14 s (54 k-points) and 20 s (90 k-points) on 16 vCPUs (AMD EPYC).", "r²SCAN+SOC single point with band energies (12 atoms, 150 k-points, with a search for the band edges over many further k-points): 17 s on 16 vCPUs (AMD EPYC).", "HSE06+SOC single point with band energies, 2 runs (12 atoms, 54 k-points): 1.9 min (bands at 1 k-point) and 2.5 min (bands at 5 k-points) on 16 vCPUs (AMD EPYC).", "Together these used 1.8 vCPU-hours."]}}